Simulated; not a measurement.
{"formula": "Ti6Zn2CN", "space_group": "Fm-3m", "property": "magnetic moments under pressure", "method": {"name": "r²SCAN, from cells of slightly less and more volume with the shape and atoms relaxed, at 0 K", "program": "dft", "known_error": "In our tests of r²SCAN on three strongly magnetic metals, the net moment's fall with pressure was within 12% of the measured one in two of them, but three times too small in YFe₂, and in 29 crystals whose d ln m/d ln V was 1 or more, another meta-GGA found no magnetic order in half, and typically differed by a factor of two in the rest."}, "caution": "The crystal's structure or ground state is in some doubt; see the notes after the results.", "values": {"log_moment_slope_with_log_volume": 1.02, "hydrostatic_bulk_modulus_GPa": 166}, "structure": {"cell": {"a": 8.234}, "sites": [["Ti", "24e", 0.2506, 0, 0], ["Zn", "8c", 0.25, 0.25, 0.25], ["C", "4a", 0, 0, 0], ["N", "4b", 0.5, 0.5, 0.5]], "relaxed_in": "r²SCAN", "starting_structure": "a calculated one from the Alexandria database"}, "ground_state": {"method": "r²SCAN", "program": "dft", "energy_above_hull_meV_per_atom": 11, "magnetic_order": "ferromagnetic", "kind_of_order_is_decided_in_this_method": false}, "notes_on_the_results": {"notes": ["With 2% less and more volume (steps of 0.02 in ln V), and the shape and atoms relaxed, in the same magnetic order, the pressure changes by +3.46 and −3.19 GPa, which is a bulk modulus of 166 GPa.", "The integral of the spin density's size, which is 0.07 μB per atom, changes by −1.94% when squeezed and by +2.13% when stretched, so d ln m/d ln V is 1.02. The net moment changes by −0.008 and +0.009 μB per formula unit.", "The remaining notes are on the crystal's structure and ground state.", "The magnetic order is undecided, since the lowest states are too close to rank with confidence. DFT often gives a metal weak moments that the real one lacks, so this one's may not be real."]}, "run_times": {"this_property": ["r²SCAN relaxation in a fixed cell, 3 runs (10 atoms, 9×9×9 k-mesh, spin-polarised): from 7 s (1 step) to 10 s (3 steps) on 16 vCPUs, summing to 25 s."]}}